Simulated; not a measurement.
{"formula": "NiRhIn2", "space_group": "P4/mmm", "property": "electric field gradients and quadrupole couplings", "method": {"name": "r²SCAN", "program": "our DFT code", "known_error": "In our tests on 74 crystals, 83 quadrupole couplings of various elements lay typically 10% from the measured ones, and within 25% four times in five, though small ones can be far off."}, "notes": ["The gradients are for atoms at rest. Vzz is the tensor's principal value of largest size. A coupling is the size of eQVzz/h, for the isotope's tabulated quadrupole moment Q (Stone, IAEA, INDC(NDS)-0833, 2021).", "Spin–orbit coupling is left out, which can move the gradients at and beside In. In our tests it moved some heavy elements' by next to nothing, and Bi's in Bi₂Se₃ by over half.", "The gradient at Ni is less sure than the known error says. In our repeats of gradients over 0.3 × 10²¹ V/m² that passed our other checks, our DFT code's and VASP's sizes differed by over a quarter at 17 of 48 sites of Ni and 12 of 44 of Ir, against 4% of all others."], "caution": "Some of these results are doubtful; see the notes after them.", "structure": {"cell": {"a": 4.532, "c": 3.1}, "sites": [["Ni", "1a", 0, 0, 0], ["Rh", "1c", 0.5, 0.5, 0], ["In", "2e", 0, 0.5, 0.5]], "relaxed_in": "r²SCAN", "starting_structure": "a calculated one from the Alexandria database"}, "values": {"sites": {"Ni": {"Vzz_1e21_V_per_m2": 0.45, "asymmetry": 0.0, "isotope": "61Ni", "quadrupole_coupling_size_MHz": 1.75, "highest_NQR_line_MHz": 0.873}, "Rh": {"Vzz_1e21_V_per_m2": 0.29, "asymmetry": 0.0}, "In": {"Vzz_1e21_V_per_m2": -4.87, "asymmetry": 0.61, "Vzz_axis": "at right angles to c", "isotope": "115In", "quadrupole_coupling_size_MHz": 91.0, "highest_NQR_line_MHz": 14.7}}}, "ground_state": {"method": "r²SCAN", "program": "our DFT code", "energy_above_hull_meV_per_atom": 83, "magnetic_order": "none"}, "notes_on_the_results": {"notes": ["By Löwdin's projections, In's p orbital along the axis of Vzz holds 0.75 electrons, and the two across it 0.75 each on average. These counts move charge from anions to cations, so they compare only between sites with like neighbours, and to about 0.03 electron. In our tests an imbalance of under 0.2 electron followed the gradient poorly.", "At Ni and Rh, a coarser mesh of k-points may change the gradient by up to a quarter, or by 0.04 × 10²¹ V/m² where it is small."]}, "run_times": {"this_property": ["Our DFT code, r²SCAN single point with electric field gradients (4 atoms, 15,876 k-points): 28 s on 16 vCPUs (Intel Xeon).", "Our DFT code, r²SCAN single point with electric field gradients (4 atoms, 5,832 k-points): 53 s on 4 vCPUs (Intel Xeon).", "Our DFT code, r²SCAN single point (4 atoms, 3,328 k-points): 22 s on 4 vCPUs (Intel Xeon).", "Together these used 12 vCPU-minutes."]}}